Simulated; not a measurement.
{"formula": "TiNbMoRh", "space_group": "P4mm", "property": "optical response and colour of a metal", "method": {"name": "r²SCAN", "program": "dft", "known_error": "In our tests on 21 metals, its reflectance near 633 nm missed the measured one by 4 percentage points in the median, but by 19 to 28 in copper, TiN and AuAl₂, and in an earlier test by 38 in VN."}, "notes": ["The spectrum is that of independent particles, without local fields or spin–orbit coupling. The free electrons' damping isn't calculated, but taken as 0.1 eV. The transitions between bands are smeared by 0.1 eV, and their lifetimes, which would smooth peaks and dips, are left out.", "A reflectance is a flat surface's at normal incidence, and the colour is that of its mirror reflection in daylight. They and ε are means over polarisations. The film is free-standing and has that mean ε, and the sunlight is AM1.5G. The sphere is far smaller than the wavelength, and a value for a range is a mean over photon energy. The dip is the lowest clear local minimum from 390 to 750 nm, and its place is only rough.", "The lowest plasmon is taken as the first energy at which ε₁ rises through zero with an ε₂ under 2, or under 5 if that zero is sharp. The strongest peak of energy loss can lie far higher. Over 8 eV ε₁ often grazes zero, so the plasmon can be many eV wide, and another zero could have counted. Its energy hasn't been tested against measurement."], "values": {"unscreened_plasma_energy_of_free_electrons_eV": 3.22, "least_unscreened_plasma_energy_over_polarisations_eV": 2.42, "polarisation_of_plasmon_and_onset": "across c", "lowest_plasmon_eV": 11.31, "interband_onset_eV": null, "reflectance_percent": {"450 nm": 58, "550 nm": 64, "633 nm": 68, "650 nm": 68}, "permittivity_at_633_nm": {"ε1": -8.1, "ε2": 43}, "dip_in_reflectance": {"wavelength_nm": 400, "reflectance_percent": 50}, "interband_ε2": {"0.5 eV": 92, "0.75 eV": 68, "1 eV": 57, "1.25 eV": 53, "1.5 eV": 48, "2 eV": 40, "3 eV": 18, "5 eV": 15}, "plasmonic_quality_−ε1/ε2_at_633_nm": 0.19, "colour_CIELAB": {"L*": 84, "a*": 0, "b*": 6, "C*": 6}, "sunlight_absorbed_by_an_opaque_piece_percent": 35, "daylight_through_a_10_nm_film_percent": 13, "width_of_hyperbolic_range_eV": 0.0, "absorption_of_a_small_sphere_in_water_um2_per_um3": {"400 to 700 nm": 10, "700 to 1350 nm": 2.7}, "mean_interband_ε2_from_800_to_2500_nm": 61}, "structure": {"cell": {"a": 3.17, "c": 6.278}, "sites": [["Ti", "1a", 0, 0, 0], ["Nb", "1a", 0, 0, 0.4891], ["Mo", "1b", 0.5, 0.5, 0.2445], ["Rh", "1b", 0.5, 0.5, 0.7515]], "relaxed_in": "r²SCAN", "starting_structure": "a calculated one from the Alexandria database"}, "ground_state": {"method": "r²SCAN", "program": "dft", "energy_above_hull_meV_per_atom": 53, "magnetic_order": "none"}, "notes_on_the_results": {"notes": ["The free electrons' plasma energy is 3.22 eV (3.5 across c and 2.4 along c). The plasmon is given for light polarised across c, where the crystal conducts best. That polarisation's ε₁ first rises through zero at 0.59 eV, but with an ε₂ of 87 that is too damped to count as a plasmon. The lowest zero that is sharp, or has little loss, is the plasmon at 11.31 eV.", "Up to 8 eV, the mean ε₂ of the transitions between bands has a local peak of 23 at 3.5 eV. For light polarised across c, the ε₂ of the transitions between bands is already over 1 at 0.3 eV, the lowest energy that is looked at, so no onset is given. A clear window, in which it stays under 1 just above the plasmon, is looked for only where the plasmon lies under 5 eV.", "Between 0.5 and 5 eV, a small sphere of it in water absorbs with its most prominent peak at 3.00 eV, where its cross-section for each volume is 17 μm² per μm³ and ε is −1.2 + 17i for the polarisation that absorbs most. By 5 eV that cross-section has risen further, to 32. The sphere's plasmon needs ε₁ near −3.5 and a small ε₂.", "From 0.3 eV, the lowest energy that is looked at, to 0.58 eV, ε₁ is negative for one polarisation and positive for another, and that is the widest of several such stretches. But to count as hyperbolic it has to be larger in size than ε₂ in both, and no such range is 0.05 eV wide. Within that stretch it comes nearest at 0.30 eV, where ε is −40 + 173i across c and 42 + 129i along c."]}, "run_times": {"this_property": ["r²SCAN single point with independent-particle optics (4 atoms, 968 k-points, 484-point k-mesh for the optics, 69 bands, k·p interpolation between the k-points): 38 s on 4 vCPUs (AMD EPYC)."]}}